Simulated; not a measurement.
{"formula": "RbTaSi3O9", "space_group": "P-6c2", "property": "spin–orbit splittings at the band edges", "method": {"name": "r²SCAN with spin–orbit coupling", "program": "dft", "known_error": "In our tests on 11 semiconductors with no atom heavier than tellurium, r²SCAN's split-off energies were typically 5% under the measured ones (in Carrier and Wei, arXiv:cond-mat/0403409), while its gaps are usually too narrow, and its spin splittings have had only one test against measurement (Sakano et al., arXiv:1205.3005)."}, "notes": ["The bands, and so the gap, were made self-consistent with spin–orbit coupling, with no atom moved.", "The remaining notes are on the crystal's structure and ground state.", "In a wide-gap oxide of Ti, V, Nb, Ta, Mo or W, the gap in r²SCAN is typically 0 to 15% below the measured edge of absorption, by our tests.", "With spin–orbit coupling a gap in r²SCAN is usually too narrow, so it needn't be nearer the real one than the gap without."], "structure": {"cell": {"a": 6.862, "c": 9.839}, "sites": [["Rb", "2a", 0, 0, 0], ["Ta", "2c", "1/3", "2/3", 0], ["Si", "6k", 0.4585, 0.0528, 0.25], ["O", "6k", 0.4197, 0.2696, 0.25], ["O", "12l", 0.094, 0.4369, 0.1156]], "relaxed_in": "r²SCAN", "starting_structure": "a guess, made by putting other elements into another crystal's structure, and relaxing or resizing it with learned potentials"}, "values": {"r²SCAN_gap_without_the_coupling_eV": 4.84, "r²SCAN_gap_with_the_coupling_eV": 4.71, "valence_top_at": "M", "conduction_bottom_at": "K", "valence_spin_splitting_meV": 0, "valence_spin_splitting_coefficient_α_eV_Å": "under 0.05", "conduction_spin_splitting_meV": 52}, "ground_state": {"method": "r²SCAN", "program": "dft", "energy_above_hull_meV_per_atom": 0, "magnetic_order": "none"}, "notes_on_the_results": {"notes": ["Without the coupling, the conduction edge at Γ has three levels within 35 meV. With it, the second pair of levels there lies 64 meV higher than the first, and the third 209 meV higher. The closest fit to one threefold level has a split-off energy of 175 meV, with the reverse of the coupling's sign in p orbitals. That doesn't count as a value, since the fit misses one of the levels by 20 meV.", "Without the coupling, the valence edge isn't a threefold level that lies clear of the other bands, so it gets no split-off energy.", "Spins at the valence edge: the band's two branches lie within 1 meV of each other. Near M they have no splitting that is linear in k, or one with a coefficient under 0.05 eV Å.", "Spins at the conduction edge: the band's two branches lie 52 meV apart, with their spins along [0 0 1]. The edge is a valley away from the k-points at which time reversal makes them meet, so it has no linear coefficient. Of such points the band comes nearest to the edge at M, 18 meV higher, near which its branches part by 2αk, with α of 0.12 eV Å along [0 1 0], 0.07 along [0 0 1], and next to nothing at right angles to both."]}, "run_times": {"this_property": ["r²SCAN+SOC single point with band energies (28 atoms, 48 k-points, with a search for the band edges over many further k-points): 56 s on 16 vCPUs (AMD EPYC)."]}}